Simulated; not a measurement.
{"formula": "Y3Pd2Si3", "space_group": "Cmcm", "property": "dilute substitutional solute", "of": {"solute": "B", "on_the_site_of": "Si"}, "method": {"name": "r²SCAN supercell, relaxed in a fixed cell and corrected for its strain", "program": "dft", "known_error": "In pure non-magnetic metals, plain r²SCAN missed 22 measured heats of solution by 0.13 eV on average and up to 0.5, 32 changes of volume by 0.6 Å³ and up to 3.8, with transition metals' the worst, and 18 bindings with a vacancy by 0.07 eV and up to 0.2, and all three heats at saturation were 0.3 to 0.7 eV too high; no compound was checked."}, "notes": ["One atom of B took the place of one of Si in a supercell of 80 atoms that repeats every 10.4 Å, and the atoms were relaxed in the fixed cell. Each of two unlike sites was calculated.", "An element's sites are numbered in the order in which the structure lists them."], "caution": "Some of these results are doubtful; see the notes after them.", "structure": {"cell": {"a": 4.255, "b": 10.408, "c": 14.189}, "sites": [["Y", "4c", 0, 0.1317, 0.25], ["Y", "8f", 0, 0.4087, 0.1096], ["Pd", "8f", 0, 0.2995, 0.5965], ["Si", "4c", 0, 0.8358, 0.25], ["Si", "8f", 0, 0.1052, 0.0392]], "relaxed_in": "r²SCAN", "starting_structure": "a calculated one from the Materials Project"}, "values": {"replaces": "Si", "site": ["Si", "8f", 0, 0.1052, 0.0392], "heat_of_solution_from_its_element_eV": 0.45, "chemical_potential_of_the_replaced_atom_for_that_heat_from_its_element_eV": -1.31, "heat_of_solution_at_saturation_eV": 1.21, "change_of_volume_Å3_per_solute_atom": -4.8}, "ground_state": {"method": "r²SCAN", "program": "dft", "energy_above_hull_meV_per_atom": 4, "magnetic_order": "none"}, "notes_on_the_results": {"notes": ["Its heat of solution on Si2 is 0.45 eV, counted from α-rhombohedral B (space group R-3m). That is for the growth of the host that favours the solute most, with a chemical potential, counted from the element at 0 K, of −1.31 eV for Si, in equilibrium with solid YPdSi from the Materials Project and solid YPd from the Materials Project. The heat would be 0.87 eV on Si1. At saturation the heat on Si2 is 1.21 eV, with chemical potentials, counted from the elements at 0 K, of −0.76 eV for B and −1.31 eV for Si, in equilibrium with solid Y₃PdSi₃ from Alexandria, solid YPdSi from the Materials Project, solid YPd from the Materials Project and solid Y₅Si₂B₈ from the Materials Project. That heat depends on how stable solid Y₃PdSi₃ really is, for which only a predicted structure was used. The higher the heat at saturation, the less dissolves there. The other elements' sites weren't calculated, and may be cheaper.", "With the B on Si2, relaxing moves the nearest atoms: 1 Si by 0.17 Å inwards; 3 Pd by between 0.13 Å inwards and 0.19 Å outwards. The B ends 0.33 Å off the site, and as nearest neighbours has 1 Si at 2.08 Å, 3 Pd at 2.46 to 3.28 Å and 5 Y at 2.82 to 2.99 Å. By the cell's stress and the host's bulk modulus, each atom of B would shrink the crystal by 4.8 Å³, or 24% of a mean atom's volume. This state has no moments, and no run started with one on the solute.", "On Si1 the B would change the volume by −7.8 Å³, and has 2 Pd at 2.55 Å and 7 Y at 2.88 to 3.01 Å.", "No site between the atoms was calculated, and B usually prefers one in a metal. Each cell was relaxed again after the B had been pushed 0.3 Å off its place, so that no symmetry could hold it. That gained no more than 0.02 eV. A lower form may still have been missed. Zero-point motion and the entropy of vibrations are left out."]}, "run_times": {"this_property": ["Choice of a supercell: 3 s on 16 vCPUs (AMD EPYC).", "r²SCAN single point, 7 runs: from 40 s (16 atoms, 480 k-points) to 3.1 min (80 atoms, 96 k-points) on 16 vCPUs (AMD EPYC), summing to 13 min.", "r²SCAN relaxation in a fixed cell, 6 runs (80 atoms, 18 k-points): from 67 s to 2.8 min (both of those: 5 steps) on 16 vCPUs (AMD EPYC), summing to 10 min.", "Together these used 6.2 vCPU-hours.", "Its runs, timed or not, include those on the perfect crystal, but not any shared ones behind its elements' energies and its competing phases."]}}